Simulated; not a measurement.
{"formula": "LiAcVN3", "space_group": "Cmcm", "property": "refractive index and optical absorption", "method": {"name": "r²SCAN by independent particles, moved to HSE06's gap, without excitons, local fields, phonons or spin–orbit coupling", "program": "dft", "known_error": "In our tests on 54 crystals with direct gaps over 1.2 eV, it missed the refractive index measured below the gap by 3% on average, while Abbe numbers were about a quarter too high, and absorption near the edge was often only half the measured."}, "notes": ["The onsets share the error of HSE06's gap. In our tests on 150 semiconductors to which it gave 1 to 4 eV, HSE06 missed the measured gap by 0.3 eV on average, and was up to about 1 eV too narrow in ionic ones.", "Coordinates of k are in the reciprocal axes of the conventional cell."], "values": {"refractive_index_at_long_wavelengths": 3.0, "electronic_permittivity": 8.97, "refractive_index_at_589_nm": 3.38, "refractive_index_at_589_nm_by_polarisation": {"along a": 3.48, "along b": 3.08, "along c": 3.65}, "birefringence_at_long_wavelengths": 0.427, "birefringence_at_589_nm": 0.57, "abbe_number": null, "onset_of_direct_absorption_at_1_per_μm_eV": 1.76, "onset_above_band_gap_eV": 0.33, "onset_of_direct_absorption_at_10_per_μm_eV": 2.2, "direct_absorption_at_589_nm_per_μm": 8.2, "efficiency_of_an_ideal_solar_cell_0.5_μm_thick_by_direct_absorption_percent": 21.4}, "structure": {"cell": {"a": 5.557, "b": 9.903, "c": 5.367}, "sites": [["Li", "4c", 0, 0.0678, 0.25], ["Ac", "4c", 0, 0.778, 0.25], ["V", "4c", 0, 0.4495, 0.25], ["N", "4c", 0, 0.2699, 0.25], ["N", "8e", 0.2669, 0, 0]], "relaxed_in": "r²SCAN", "starting_structure": "a calculated one from the Alexandria database"}, "ground_state": {"method": "r²SCAN", "program": "dft", "energy_above_hull_meV_per_atom": 28, "magnetic_order": "none"}, "notes_on_the_results": {"notes": ["Every transition is moved up by 0.77 eV, which makes the least direct gap 1.75 eV, as in HSE06. The band gap in HSE06 is 1.43 eV, and without phonons nothing is absorbed between the two.", "The transition across r²SCAN's least direct gap, at the zone-boundary point k = (0, 1, 0), is weak: its Kane energy 2|p|²/m is 0.81 eV, as a mean over polarisations (0.00 along a, 0.00 along b and 2.4 along c). The first transition at that point whose mean Kane energy is 1 eV or more lies 0.62 eV higher.", "Some polarisation reaches 1 per μm at 1.75 eV, and at 2.80 eV all of them do, a spread of 1.05 eV. By axis, it is first reached at 2.12 eV along a, 2.80 eV along b and 1.75 eV along c.", "Up to 9 eV, the mean ε₂, smoothed by 0.1 eV, has peaks of 5.1 at 2.5 eV, 10 at 3.7 eV and 9.4 at 6.7 eV.", "Light of 589 nm lies above the direct gap, so the index there is the real part of a complex one, which we haven't tested and which can change fast with the wavelength. The mean index doesn't rise from 656 nm to 486, where it is 3.47 and 3.11, so it has no Abbe number.", "Sunlight (AM1.5G) offers 31.6 mA/cm² above the band gap of 1.43 eV, of which a film 500 nm thick on a mirror, with no reflection at its front, absorbs 20.7 by direct transitions. With only the radiative loss of a perfect absorber with that gap, a film's efficiency would be 21.4%. With so indirect a gap a real film also absorbs with a phonon's help, as silicon does, and could be far more efficient.", "The remaining notes are on the crystal's structure and ground state.", "At its size, the gap in r²SCAN is typically 20 to 40% too narrow, by our tests, and can be under half the real one."]}, "run_times": {"this_property": ["HSE06 single point with band energies (12 atoms, 5×5×5 k-mesh, bands at 10 k-points): 44 s on 16 vCPUs (Intel Xeon).", "r²SCAN single point with independent-particle optics, 2 runs (12 atoms, 240 k-points): 37 s (1 k-point for the optics, 50 empty bands) and 13 min (68 empty bands, k·p interpolation between the k-points) on 4 vCPUs (Intel Xeon).", "Together these used 68 vCPU-minutes."]}}